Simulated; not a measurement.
{"formula": "CsNa2Ca2F7", "space_group": "I4/mmm", "property": "refractive index and optical absorption", "method": {"name": "r²SCAN by independent particles, moved to HSE06's gap, without excitons, local fields, phonons or spin–orbit coupling", "program": "dft", "known_error": "In our tests on 54 crystals with direct gaps over 1.2 eV, it missed the refractive index measured below the gap by 3% on average, while Abbe numbers were about a quarter too high, and absorption near the edge was often only half the measured."}, "notes": ["The onsets rest on HSE06's gap, which is too narrow in such halides, and leave out excitons, which lower a real edge and so take back part of that error. In our tests on five, that gap lay from 1.5 eV under the measured edge of absorption to 0.3 above it.", "The remaining notes are on the crystal's structure and ground state.", "The gap of a halide in r²SCAN is typically 25 to 35% too narrow, by our tests."], "structure": {"cell": {"a": 4.513, "c": 19.023}, "sites": [["Cs", "2a", 0, 0, 0], ["Na", "4d", 0, 0.5, 0.25], ["Ca", "4e", 0, 0, 0.3827], ["F", "2b", 0, 0, 0.5], ["F", "4e", 0, 0, 0.2653], ["F", "8g", 0, 0.5, 0.1226]], "relaxed_in": "r²SCAN", "starting_structure": "a calculated one from the Alexandria database"}, "values": {"refractive_index_at_long_wavelengths": 1.43, "electronic_permittivity": 2.04, "refractive_index_at_589_nm": 1.43, "refractive_index_at_589_nm_by_polarisation": {"across c": 1.43, "along c": 1.44}, "birefringence_at_long_wavelengths": 0.002, "birefringence_at_589_nm": 0.002, "abbe_number": 93, "onset_of_direct_absorption_at_1_per_μm_eV": 8.97, "onset_above_band_gap_eV": 0.23, "onset_of_direct_absorption_at_10_per_μm_eV": 9.67, "direct_absorption_at_589_nm_per_μm": 0, "efficiency_of_an_ideal_solar_cell_0.5_μm_thick_by_direct_absorption_percent": 0.0}, "ground_state": {"method": "r²SCAN", "program": "dft", "energy_above_hull_meV_per_atom": 42, "magnetic_order": "none"}, "notes_on_the_results": {"notes": ["Every transition is moved up by 1.28 eV, which makes the least direct gap 8.94 eV, as in HSE06. The band gap in HSE06 is 8.75 eV, and without phonons nothing is absorbed between the two.", "The transition across r²SCAN's least direct gap, at Γ, is allowed: its Kane energy 2|p|²/m is 3.35 eV, as a mean over polarisations (5.0 across c and 0.00 along c). That is summed over the 2 transitions within about 0.03 eV of the lowest. Another strong transition lies only 0.08 eV higher, and isn't counted.", "The polarisations' onsets lie close together: their spread, from where one reaches 1 per μm to where all do, is 0.07 eV.", "Up to 16 eV, the mean ε₂, smoothed by 0.1 eV, has peaks of 3.0 at 11.4 eV, 2.1 at 14.0 eV and 3.1 at 15.7 eV."]}, "run_times": {"this_property": ["HSE06 single point with band energies (12 atoms, 25 k-points, bands at 4 k-points): 13 s on 16 vCPUs (Intel Xeon).", "r²SCAN single point with independent-particle optics (12 atoms, 100 k-points, 50-point k-mesh for the optics, 107 bands, k·p interpolation between the k-points): 42 s on 4 vCPUs (Intel Xeon).", "r²SCAN single point with independent-particle optics (12 atoms, 100 k-points, 1 k-point for the optics, 43 empty bands): 13 s on 4 vCPUs (Intel Xeon).", "Together these used 7.1 vCPU-minutes."]}}